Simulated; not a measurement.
{"formula": "Cm2O2S", "space_group": "P-3m1", "property": "refractive index and optical absorption", "method": {"name": "r²SCAN by independent particles, moved to HSE06's gap, without excitons, local fields, phonons or spin–orbit coupling", "program": "dft", "known_error": "We have no test on magnets, and in our tests on 54 other crystals with direct gaps over 1.2 eV, it missed the refractive index measured below the gap by 3% on average."}, "notes": ["In a magnet one shift for all transitions is crude, and those within an ion's own shell, which colour many such crystals, are missing. If p, d or f levels of Cm form a band edge, spin–orbit coupling mixes them, which can brighten a weak or forbidden transition, though not one that parity forbids, and can shrink the spread between polarisations. r²SCAN misplaces the f levels of Cm, so the transitions from or to them are unreliable.", "Spin–orbit coupling, which is left out, narrows the band gap by an estimated 0.25 eV, and may move the onsets by as much.", "The onsets share the error of HSE06's gap. We have no test on such magnets, and in our tests on four magnetic dioxides of actinides HSE06 missed the measured gap by 0.3 eV on average.", "The remaining notes are on the crystal's structure and ground state.", "Rough estimates, from structures that learned potentials relaxed, put some other structures of this formula higher, and DFT didn't calculate them.", "Nearly all the compounds of Cm from which the hull is built are copies of like elements' compounds, so a missing competing phase is likelier than usual.", "The gap in r²SCAN is typically 20 to 30% too narrow, by our tests.", "With spin–orbit coupling a gap in r²SCAN is usually too narrow, so it needn't be nearer the real one than the gap without.", "r²SCAN can choose the wrong magnetic order, or give one to a crystal that really has none."], "caution": "Some of these results are doubtful; see the notes after them.", "values": {"refractive_index_at_long_wavelengths": 2.3, "electronic_permittivity": 5.31, "refractive_index_at_589_nm": 2.38, "refractive_index_at_589_nm_by_polarisation": {"across c": 2.38, "along c": 2.39}, "birefringence_at_long_wavelengths": 0.01, "birefringence_at_589_nm": 0.01, "abbe_number": 23, "onset_of_direct_absorption_at_1_per_μm_eV": 4.02, "onset_above_band_gap_eV": 0.27, "onset_of_direct_absorption_at_10_per_μm_eV": 4.45, "direct_absorption_at_589_nm_per_μm": 0, "efficiency_of_an_ideal_solar_cell_0.5_μm_thick_by_direct_absorption_percent": 0.0}, "structure": {"cell": {"a": 3.914, "c": 6.746}, "sites": [["Cm", "2d", "1/3", "2/3", 0.2795], ["O", "2d", "1/3", "2/3", 0.6283], ["S", "1a", 0, 0, 0]], "relaxed_in": "r²SCAN", "starting_structure": "a guess, made by putting other elements into another crystal's structure, with its cell estimated from like compounds, by learned potentials and a fit to DFT's volumes"}, "ground_state": {"method": "r²SCAN", "program": "dft", "energy_above_hull_meV_per_atom": 0, "magnetic_order": "antiferromagnetic"}, "notes_on_the_results": {"notes": ["Every transition is moved up by 1.01 eV, which makes the least direct gap 3.85 eV, as in HSE06. The band gap in HSE06 is 3.75 eV, and without phonons nothing is absorbed between the two.", "The transition across r²SCAN's least direct gap is weak: its Kane energy 2|p|²/m is 0.09 eV, as a mean over polarisations (0.14 across c and 0.00 along c). The first transition at that point whose mean Kane energy is 1 eV or more lies 0.78 eV higher.", "Some polarisation reaches 1 per μm at 3.99 eV, and at 4.08 eV all of them do, a spread of 0.09 eV. By axis, it is first reached at 4.06 eV across c and 3.99 eV along c.", "Up to 11 eV, the mean ε₂, smoothed by 0.1 eV, has peaks of 5.6 at 5.1 eV, 7.4 at 8.3 eV and 7.0 at 9.7 eV.", "The order of its spins splits polarisations that the given structure makes alike, so the spread of the onsets is unsure, and the birefringence may owe something to that order."]}, "run_times": {"this_property": ["HSE06 single point with band energies (20 atoms, 3×3×3 k-mesh, bands at 8 k-points, spin-polarised): 7.4 min on 16 vCPUs (AMD EPYC).", "r²SCAN single point with independent-particle optics, 2 runs (20 atoms, 144 k-points, spin-polarised): 63 s (1 k-point for the optics, 131 empty bands) and 26 min (167 empty bands, k·p interpolation between the k-points) on 16 vCPUs (AMD EPYC).", "Together these used 9.1 vCPU-hours."]}}